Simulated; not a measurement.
{"material": "Sr(111) on Al-ended Ti₃AlC₂(0001) (312 MAX structure)", "family": "metal films on conducting carbides and nitrides", "design": {"metal": "Sr(111)", "substrate": "Ti3AlC2(0001):Al"}, "interface": "Sr(111) on Al-ended Ti₃AlC₂(0001) (312 MAX structure)", "metal_structure": "fcc", "model": "A clean film on a clean face, at 0 K. It is strained to a common cell with at least six of its atoms to a layer, and never to a smaller one or a multiple of that, even where the two lattices match, so it usually meets the face at many different sites. The work of adhesion is the work to part them, or twice the metal's surface energy if that is less. The contact angle follows from it by the Young–Dupré equation.", "method": "r²SCAN+rVV10 with PAW at 450 eV, in the DFT code. The learned potential PET-MAD searched for the face's reconstruction and the film's placing, and DFT relaxed the lowest that it found, with the ceramic's lower half held and the film's outer layers rigid. There is no dipole correction. Each material's crystal and surface energy, and an insulator's band edges, were calculated once beforehand, and aren't among this design's timed runs.", "check_against_measurements": {"summary": "The work of adhesion was compared with published wetting, mostly read at second hand (Samsonov 1980, Xiao 1996, Nicholas 1998, Frage 2002, and others). Nearly all is of liquid drops, whose works were divided by 0.78, the median ratio of the liquids' measured tensions to the calculated surface energies. Only six pairs on these crystals were scored, too few for a verdict. Changes between Ag, Cu, Co and Ni on TiN were 0.89 J/m² off, against 1.68 for predicting none. The one change of substrate was 2.7 J/m² off, against a single doubtful angle for Co on ZrN, so the least change is supported only for a change of metal. On TiN and TiC, Ag, Cu, Co and Sn came out 0.5 to 1.2 J/m² too high. Pairs that reacted in the laboratory or were disputed were left out, though some are allowed here, such as Co on TiC. The angle was not scored, and the height is unchecked. Those six are all on the rock salt structure. Two that were found later, Cu on Mo₂C and Ag on Ti₂SnC, were missed by 0.1 and 0.2 J/m². The second was calculated to wet fully, so its value is just twice silver's surface energy. The other structures are unchecked, as are films of Sb, Bi and compounds.", "properties": {"work of adhesion": {"bar": "missed, with an error in a change of 1.30 J/m² where at most 0.45 was allowed, on 4 independent changes where 8 were needed", "least_change_taken_as_resolved": "1.5 J/m²"}}}, "known_limit": "The work to part is the strained film's, while the metal's surface energy is the unstrained one. The contact angle, the cap on the work of adhesion and any interface energy therefore mix the two, and may be biased where the strain changes the film's area by over 5%, as it does in this cell. The size of that bias wasn't calculated.", "warnings": ["This face's ending names its highest atoms, or an ionic crystal's highest cation, which needn't make up its whole outer plane."], "work_of_adhesion_J_per_m2": 0.86, "work_to_part_J_per_m2": 1.51, "work_to_part_before_sides_relax_J_per_m2": 1.72, "work_to_part_by_PET_MAD_J_per_m2": 1.42, "given_back_as_sides_relax_J_per_m2": {"film": 0.02, "ceramic": 0.19}, "contact_angle_degrees": 0, "metal_surface_energy_J_per_m2": 0.43, "ceramic_surface_energy_mean_of_both_faces_J_per_m2": 2.29, "first_layer_above_highest_ceramic_atom_angstrom": 2.67, "first_layer_to_nearest_ceramic_atom": {"Sr–Ti": {"least_angstrom": 5.01, "mean_angstrom": 5.19, "film_atoms": 7, "film_atoms_near_the_least": 7, "near_means_within_angstrom": 0.35}, "Sr–C": {"least_angstrom": 6.09, "mean_angstrom": 6.29, "film_atoms": 7, "film_atoms_near_the_least": 7, "near_means_within_angstrom": 0.35}, "Sr–Al": {"least_angstrom": 3.2, "mean_angstrom": 3.26, "film_atoms": 7, "film_atoms_near_the_least": 7, "near_means_within_angstrom": 0.35}}, "in_the_top_angstrom_of_a_cell_of_the_bare_face": "1 Al", "area_angstrom2": 105.7, "film_principal_strains": [-0.0265, -0.0265], "angle_as_laid_between_film_shortest_in_plane_bond_and_face_shortest_repeat_degrees": 5.2, "k_mesh": [3, 3, 1], "crystals": ["Ti₃AlC₂ is indexed in P63/mmc, with a = 3.064 Å, c = 18.600 Å, as DFT relaxed it. It started from the Materials Project's entry mp-3747, which PET-MAD relaxed first."], "structure_relaxed_by_PET_MAD": {"cell_angstrom": [[3.064, -10.614, 0.0], [10.724, -2.653, 0.0], [0.0, 0.0, 40.812]], "elements": ["Ti", "Ti", "Ti", "Ti", "Ti", "Ti", "Ti", "Ti", "Ti", "Ti", "Ti", "Ti", "Ti", "C", "C", "C", "C", "C", "C", "C", "C", "C", "C", "C", "C", "C", "Ti", "Ti", "Ti", "Ti", "Ti", "Ti", "Ti", "Ti", "Ti", "Ti", "Ti", "Ti", "Ti", "C", "C", "C", "C", "C", "C", "C", "C", "C", "C", "C", "C", "C", "Ti", "Ti", "Ti", "Ti", "Ti", "Ti", "Ti", "Ti", "Ti", "Ti", "Ti", "Ti", "Ti", "Al", "Al", "Al", "Al", "Al", "Al", "Al", "Al", "Al", "Al", "Al", "Al", "Al", "Ti", "Ti", "Ti", "Ti", "Ti", "Ti", "Ti", "Ti", "Ti", "Ti", "Ti", "Ti", "Ti", "C", "C", "C", "C", "C", "C", "C", "C", "C", "C", "C", "C", "C", "Ti", "Ti", "Ti", "Ti", "Ti", "Ti", "Ti", "Ti", "Ti", "Ti", "Ti", "Ti", "Ti", "C", "C", "C", "C", "C", "C", "C", "C", "C", "C", "C", "C", "C", "Ti", "Ti", "Ti", "Ti", "Ti", "Ti", "Ti", "Ti", "Ti", "Ti", "Ti", "Ti", "Ti", "Al", "Al", "Al", "Al", "Al", "Al", "Al", "Al", "Al", "Al", "Al", "Al", "Al", "Sr", "Sr", "Sr", "Sr", "Sr", "Sr", "Sr", "Sr", "Sr", "Sr", "Sr", "Sr", "Sr", "Sr", "Sr", "Sr", "Sr", "Sr", "Sr", "Sr", "Sr", "Sr", "Sr", "Sr", "Sr", "Sr", "Sr", "Sr"], "positions_angstrom": [[9.192, -8.845, 5.5], [6.128, -8.845, 5.5], [3.064, -8.845, 5.5], [7.66, -6.191, 5.5], [4.596, -6.191, 5.5], [12.256, -8.845, 5.5], [6.128, -3.538, 5.5], [3.064, -3.538, 5.5], [10.724, -6.191, 5.5], [7.66, -11.498, 5.5], [1.532, -0.884, 5.5], [9.192, -3.538, 5.5], [10.724, -11.498, 5.5], [10.724, -9.729, 6.523], [7.66, -9.729, 6.523], [4.596, -9.729, 6.523], [9.192, -7.076, 6.523], [6.128, -7.076, 6.523], [3.064, -7.076, 6.523], [7.66, -4.422, 6.523], [4.596, -4.422, 6.523], [1.532, -4.422, 6.523], [6.128, -1.769, 6.523], [3.064, -1.769, 6.523], [10.724, -4.422, 6.523], [12.256, -12.383, 6.523], [12.256, -10.614, 7.852], [9.192, -10.614, 7.852], [6.128, -10.614, 7.852], [10.724, -7.961, 7.852], [7.66, -7.961, 7.852], [4.596, -7.961, 7.852], [9.192, -5.307, 7.852], [6.128, -5.307, 7.852], [3.064, -5.307, 7.852], [7.66, -2.654, 7.852], [4.596, -2.654, 7.852], [1.532, -2.654, 7.852], [0.0, -0.0, 7.852], [9.192, -8.845, 9.13], [6.128, -8.845, 9.13], [3.064, -8.845, 9.13], [7.66, -6.192, 9.13], [4.596, -6.192, 9.13], [12.256, -8.845, 9.13], [6.128, -3.538, 9.13], [3.064, -3.538, 9.13], [10.724, -6.192, 9.13], [7.66, -11.499, 9.13], [1.532, -0.885, 9.13], [9.192, -3.538, 9.13], [10.724, -11.499, 9.13], [10.723, -9.73, 10.205], [7.66, -9.73, 10.205], [4.596, -9.73, 10.205], [9.191, -7.076, 10.205], [6.128, -7.076, 10.205], [3.064, -7.076, 10.205], [7.66, -4.423, 10.205], [4.596, -4.423, 10.205], [1.532, -4.423, 10.205], [6.128, -1.769, 10.205], [3.064, -1.769, 10.205], [10.723, -4.423, 10.205], [12.255, -12.383, 10.205], [12.256, -10.614, 12.492], [9.192, -10.614, 12.492], [6.128, -10.614, 12.492], [10.724, -7.96, 12.492], [7.66, -7.96, 12.492], [4.596, -7.96, 12.492], [9.192, -5.307, 12.492], [6.128, -5.307, 12.492], [3.064, -5.307, 12.492], [7.66, -2.653, 12.492], [4.596, -2.653, 12.492], [1.532, -2.653, 12.492], [0.0, 0.0, 12.492], [10.734, -9.732, 14.781], [7.662, -9.732, 14.77], [4.591, -9.732, 14.78], [9.198, -7.073, 14.781], [6.127, -7.071, 14.78], [3.066, -7.076, 14.789], [7.663, -4.422, 14.789], [4.596, -4.426, 14.789], [1.536, -4.426, 14.79], [6.134, -1.777, 14.781], [3.062, -1.778, 14.78], [10.723, -4.426, 14.789], [12.26, -12.387, 14.789], [9.201, -8.846, 15.842], [6.125, -8.844, 15.84], [3.064, -8.85, 15.864], [7.663, -6.184, 15.856], [4.596, -6.188, 15.866], [12.264, -8.85, 15.868], [6.132, -3.542, 15.864], [3.062, -3.546, 15.867], [10.725, -6.193, 15.865], [7.661, -11.509, 15.842], [1.524, -0.893, 15.856], [9.194, -3.542, 15.87], [10.735, -11.508, 15.858], [12.268, -10.623, 17.176], [9.208, -10.626, 17.121], [6.115, -10.623, 17.118], [10.74, -7.957, 17.159], [7.664, -7.946, 17.117], [4.585, -7.952, 17.153], [9.197, -5.293, 17.186], [6.131, -5.294, 17.174], [3.065, -5.308, 17.191], [7.673, -2.665, 17.187], [4.596, -2.67, 17.158], [1.521, -2.662, 17.176], [10.709, -2.66, 17.184], [10.742, -9.742, 18.427], [7.663, -9.734, 18.354], [4.582, -9.729, 18.421], [9.205, -7.068, 18.427], [6.131, -7.06, 18.417], [3.07, -7.076, 18.486], [7.67, -4.412, 18.505], [4.595, -4.422, 18.489], [1.534, -4.43, 18.493], [6.135, -1.788, 18.431], [3.051, -1.782, 18.423], [10.711, -4.425, 18.503], [12.264, -12.399, 18.505], [9.185, -8.86, 19.44], [6.143, -8.846, 19.433], [3.082, -8.834, 19.571], [7.671, -6.212, 19.52], [4.618, -6.197, 19.56], [12.248, -8.861, 19.57], [6.112, -3.534, 19.578], [3.06, -3.523, 19.569], [10.728, -6.212, 19.576], [7.653, -11.488, 19.44], [1.544, -0.868, 19.519], [9.195, -3.54, 19.646], [10.705, -11.499, 19.53], [12.103, -10.699, 21.899], [9.074, -10.575, 21.62], [6.206, -10.532, 21.601], [10.52, -8.165, 21.82], [7.672, -8.073, 21.602], [4.855, -8.028, 21.794], [9.186, -5.595, 21.934], [6.282, -5.437, 21.891], [3.099, -5.327, 21.952], [7.426, -2.52, 21.948], [4.522, -2.38, 21.822], [1.549, -2.448, 21.895], [10.972, -2.502, 21.935], [16.4, -13.804, 24.645], [14.031, -10.335, 24.612], [14.751, -17.579, 24.595], [12.301, -14.168, 24.563], [20.668, -13.455, 24.654], [21.298, -20.545, 24.647], [18.843, -17.22, 24.612], [16.68, -16.197, 28.282], [14.268, -12.784, 28.276], [11.865, -9.373, 28.29], [12.528, -16.572, 28.273], [20.835, -15.821, 28.282], [18.425, -12.403, 28.277], [19.089, -19.608, 28.281], [16.892, -18.621, 31.81], [14.485, -15.21, 31.81], [12.078, -11.798, 31.81], [9.67, -8.386, 31.81], [21.05, -18.242, 31.81], [18.643, -14.83, 31.81], [16.236, -11.419, 31.81], [16.455, -13.82, 35.312], [14.047, -10.408, 35.312], [14.704, -17.61, 35.312], [12.296, -14.199, 35.312], [20.613, -13.44, 35.312], [21.269, -20.643, 35.312], [18.862, -17.231, 35.312]]}, "structure_relaxed_by_DFT": {"cell_angstrom": [[3.064, -10.614, 0.0], [10.724, -2.653, 0.0], [0.0, 0.0, 40.812]], "elements": ["Ti", "Ti", "Ti", "Ti", "Ti", "Ti", "Ti", "Ti", "Ti", "Ti", "Ti", "Ti", "Ti", "C", "C", "C", "C", "C", "C", "C", "C", "C", "C", "C", "C", "C", "Ti", "Ti", "Ti", "Ti", "Ti", "Ti", "Ti", "Ti", "Ti", "Ti", "Ti", "Ti", "Ti", "C", "C", "C", "C", "C", "C", "C", "C", "C", "C", "C", "C", "C", "Ti", "Ti", "Ti", "Ti", "Ti", "Ti", "Ti", "Ti", "Ti", "Ti", "Ti", "Ti", "Ti", "Al", "Al", "Al", "Al", "Al", "Al", "Al", "Al", "Al", "Al", "Al", "Al", "Al", "Ti", "Ti", "Ti", "Ti", "Ti", "Ti", "Ti", "Ti", "Ti", "Ti", "Ti", "Ti", "Ti", "C", "C", "C", "C", "C", "C", "C", "C", "C", "C", "C", "C", "C", "Ti", "Ti", "Ti", "Ti", "Ti", "Ti", "Ti", "Ti", "Ti", "Ti", "Ti", "Ti", "Ti", "C", "C", "C", "C", "C", "C", "C", "C", "C", "C", "C", "C", "C", "Ti", "Ti", "Ti", "Ti", "Ti", "Ti", "Ti", "Ti", "Ti", "Ti", "Ti", "Ti", "Ti", "Al", "Al", "Al", "Al", "Al", "Al", "Al", "Al", "Al", "Al", "Al", "Al", "Al", "Sr", "Sr", "Sr", "Sr", "Sr", "Sr", "Sr", "Sr", "Sr", "Sr", "Sr", "Sr", "Sr", "Sr", "Sr", "Sr", "Sr", "Sr", "Sr", "Sr", "Sr", "Sr", "Sr", "Sr", "Sr", "Sr", "Sr", "Sr"], "positions_angstrom": [[9.192, -8.845, 5.5], [6.128, -8.845, 5.5], [3.064, -8.845, 5.5], [7.66, -6.191, 5.5], [4.596, -6.191, 5.5], [12.256, -8.845, 5.5], [6.128, -3.538, 5.5], [3.064, -3.538, 5.5], [10.724, -6.191, 5.5], [7.66, -11.498, 5.5], [1.532, -0.884, 5.5], [9.192, -3.538, 5.5], [10.724, -11.498, 5.5], [10.724, -9.729, 6.523], [7.66, -9.729, 6.523], [4.596, -9.729, 6.523], [9.192, -7.076, 6.523], [6.128, -7.076, 6.523], [3.064, -7.076, 6.523], [7.66, -4.422, 6.523], [4.596, -4.422, 6.523], [1.532, -4.422, 6.523], [6.128, -1.769, 6.523], [3.064, -1.769, 6.523], [10.724, -4.422, 6.523], [12.256, -12.383, 6.523], [12.256, -10.614, 7.852], [9.192, -10.614, 7.852], [6.128, -10.614, 7.852], [10.724, -7.961, 7.852], [7.66, -7.961, 7.852], [4.596, -7.961, 7.852], [9.192, -5.307, 7.852], [6.128, -5.307, 7.852], [3.064, -5.307, 7.852], [7.66, -2.654, 7.852], [4.596, -2.654, 7.852], [1.532, -2.654, 7.852], [0.0, -0.0, 7.852], [9.192, -8.845, 9.13], [6.128, -8.845, 9.13], [3.064, -8.845, 9.13], [7.66, -6.192, 9.13], [4.596, -6.192, 9.13], [12.256, -8.845, 9.13], [6.128, -3.538, 9.13], [3.064, -3.538, 9.13], [10.724, -6.192, 9.13], [7.66, -11.499, 9.13], [1.532, -0.885, 9.13], [9.192, -3.538, 9.13], [10.724, -11.499, 9.13], [10.723, -9.73, 10.205], [7.66, -9.73, 10.205], [4.596, -9.73, 10.205], [9.191, -7.076, 10.205], [6.128, -7.076, 10.205], [3.064, -7.076, 10.205], [7.66, -4.423, 10.205], [4.596, -4.423, 10.205], [1.532, -4.423, 10.205], [6.128, -1.769, 10.205], [3.064, -1.769, 10.205], [10.723, -4.423, 10.205], [12.255, -12.383, 10.205], [12.256, -10.614, 12.492], [9.192, -10.614, 12.492], [6.128, -10.614, 12.492], [10.724, -7.96, 12.492], [7.66, -7.96, 12.492], [4.596, -7.96, 12.492], [9.192, -5.307, 12.492], [6.128, -5.307, 12.492], [3.064, -5.307, 12.492], [7.66, -2.653, 12.492], [4.596, -2.653, 12.492], [1.532, -2.653, 12.492], [0.0, 0.0, 12.492], [10.732, -9.731, 14.773], [7.659, -9.732, 14.758], [4.585, -9.732, 14.771], [9.195, -7.07, 14.772], [6.122, -7.069, 14.771], [3.061, -7.075, 14.784], [7.66, -4.421, 14.783], [4.592, -4.425, 14.784], [1.532, -4.425, 14.785], [6.131, -1.778, 14.772], [3.057, -1.78, 14.772], [10.718, -4.425, 14.783], [12.256, -12.387, 14.783], [9.197, -8.844, 15.832], [6.12, -8.843, 15.829], [3.058, -8.848, 15.858], [7.66, -6.184, 15.849], [4.591, -6.189, 15.86], [12.258, -8.847, 15.862], [6.129, -3.542, 15.859], [3.06, -3.544, 15.862], [10.723, -6.19, 15.86], [7.658, -11.508, 15.832], [1.521, -0.891, 15.849], [9.19, -3.54, 15.866], [10.729, -11.506, 15.851], [12.259, -10.619, 17.158], [9.199, -10.625, 17.105], [6.115, -10.622, 17.102], [10.733, -7.959, 17.141], [7.66, -7.952, 17.102], [4.584, -7.956, 17.135], [9.194, -5.301, 17.165], [6.126, -5.301, 17.155], [3.061, -5.309, 17.168], [7.663, -2.664, 17.167], [4.592, -2.668, 17.141], [1.524, -2.661, 17.158], [10.71, -2.657, 17.164], [10.736, -9.736, 18.408], [7.657, -9.734, 18.334], [4.575, -9.728, 18.403], [9.202, -7.067, 18.408], [6.123, -7.065, 18.397], [3.06, -7.074, 18.467], [7.662, -4.416, 18.478], [4.59, -4.425, 18.469], [1.532, -4.428, 18.476], [6.13, -1.789, 18.412], [3.051, -1.784, 18.405], [10.71, -4.426, 18.477], [12.258, -12.393, 18.479], [9.174, -8.858, 19.411], [6.137, -8.854, 19.404], [3.073, -8.836, 19.55], [7.661, -6.218, 19.495], [4.611, -6.203, 19.533], [12.242, -8.857, 19.548], [6.111, -3.536, 19.556], [3.06, -3.526, 19.547], [10.721, -6.208, 19.555], [7.654, -11.488, 19.414], [1.546, -0.87, 19.495], [9.19, -3.541, 19.608], [10.699, -11.493, 19.505], [12.021, -10.74, 21.892], [9.052, -10.581, 21.584], [6.211, -10.525, 21.567], [10.458, -8.208, 21.793], [7.67, -8.093, 21.565], [4.905, -8.044, 21.765], [9.171, -5.606, 21.916], [6.344, -5.473, 21.875], [3.135, -5.35, 21.944], [7.414, -2.51, 21.929], [4.507, -2.34, 21.798], [1.528, -2.356, 21.886], [10.985, -2.497, 21.916], [16.384, -13.777, 24.665], [14.012, -10.332, 24.583], [14.787, -17.586, 24.542], [12.302, -14.171, 24.618], [20.632, -13.483, 24.669], [21.334, -20.564, 24.661], [18.847, -17.254, 24.584], [16.682, -16.199, 28.255], [14.255, -12.774, 28.257], [11.857, -9.373, 28.258], [12.542, -16.578, 28.251], [20.829, -15.841, 28.259], [18.426, -12.411, 28.258], [19.087, -19.62, 28.258], [16.893, -18.615, 31.8], [14.486, -15.204, 31.8], [12.078, -11.792, 31.8], [9.671, -8.381, 31.8], [21.051, -18.236, 31.8], [18.644, -14.825, 31.8], [16.236, -11.413, 31.8], [16.455, -13.814, 35.302], [14.048, -10.402, 35.302], [14.705, -17.605, 35.302], [12.297, -14.193, 35.302], [20.614, -13.435, 35.302], [21.27, -20.637, 35.302], [18.863, -17.226, 35.302]]}, "work_of_adhesion_is_capped": "The calculated work to part is larger than the metal's own work of cohesion, so the work of adhesion is the latter. The work to part is the interface's, and a margin of under about 0.1 J/m² doesn't settle which would break first.", "run_times": ["search of a film's placings with PET-MAD (184 atoms): 221 s on 16 vCPUs (AMD EPYC).", "r²SCAN+rVV10 relaxation of a slab (184 atoms): 283 s on 60 vCPUs (AMD EPYC).", "r²SCAN+rVV10 relaxation of a slab, 4 runs (28 to 156 atoms): 42 to 1,340 s each on 16 vCPUs (AMD EPYC, Intel Xeon)."]}